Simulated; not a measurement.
{"title": "the dangling bond of (*Si)₃Si• taking F from HF, on Si(111), with one F on each top Si atom", "sort": "a dangling bond's halogenation", "process": "chemical etching, by neutral molecules or atoms in a vacuum, with no ions, light or solvent", "equation": "(*Si)₃Si• + HF(g) → (*Si)₃SiF + H(g)", "notation": "A star marks an atom that is bound to the rest of the solid, a dot a dangling bond, and (g) one molecule or atom in the gas.", "surface": "Si(111), with one F on each top Si atom. On the reacting Si atom, F was taken off, which leaves a dangling bond.", "molecules": ["HF, hydrogen fluoride"], "series": [{"series": "A dangling bond takes a halogen from a molecule (the surface: Si(111), with one F on each top Si atom; the site: 1; the atom's end groups: none; the atom's bonds to the solid: 3)", "what_changes": "the etchant", "here": "HF"}, {"series": "A dangling bond takes a halogen from a molecule (the etchant: HF; the atom's end groups: none; the atom's bonds to the solid: 3)", "what_changes": "the surface and its site", "here": "Si(111), with one F on each top Si atom; site 1; (*Si)₃Si"}], "method": {"slab": "The slab was cut from the bulk crystal, with 3 bilayers and an H-capped back. The lowest bilayer and its H are held. For this record DFT relaxed all but the 27 held atoms of the slab's 71 (Si₅₄H₉F₈), in a periodic cell of 11.53 by 11.53 Å at 120° (1.15 nm²) that is 22.5 Å high.", "dft": "Plane-wave PAW DFT, with a cutoff of 570 eV (around which the plane waves fade out), a 2×2 mesh of k-points shifted from Γ by 0.5 and 0.5 of a step, Gaussian smearing of 0.01 eV and a dipole correction. Each gas is one molecule in a box, at the same cutoff. Structures were converged on r²SCAN+rVV10's own forces, to 0.03 eV/Å unless a doubt says otherwise, by our optimiser, in which a learned potential only chooses the next point. Each energy is then a single point with a search for lower electronic states, magnetic ones included. The values in HSE06-D3(BJ), rev-vdW-DF2 and RPBE are such single points on r²SCAN+rVV10's structures, and not those methods' own minima or saddles. RPBE has no dispersion term, so can put a state that dispersion binds, as it does a large adsorbed molecule, far too high.", "search": "Paths were searched with the potential PET-MAD (PET-MAD-S 1.6, learned from r²SCAN without spin), with D3(BJ) added. From 1 choice of reacting atoms it relaxed 240 poses with the bonds half made, tried to climb from 6 of them to saddles, and drove the bonds from 78 other starts, and found 0 paths. A path, or another reaction altogether, may exist. Beside those counts, a second search from 24 new starts, with another learned potential, offered DFT no further path. The lowest product was also sought by a second search, from new starts.", "zero_point_terms": "They are harmonic, from the vibrations of 6 atoms at and around the reacting bonds, with all the others held."}, "known_errors": ["For five abstractions of H from silanes and germane by H or Br atoms in the gas, whose measured activation energies are 0.03 to 0.22 eV, r²SCAN+rVV10 and HSE06-D3(BJ) gave no barrier, and CCSD(T) on r²SCAN+rVV10's paths was 67% too low, so all missed our mark.", "In a random 44 steps with a whole barrier, a harder search from another seed moved that by a mean 0.04 eV (3%), and lowered no highest saddle by over 0.05 eV, but in two it found only a barrier 0.3 or 0.5 eV (5 or 48%) higher. Of eight with a partial or stray path, it lowered one by 1.05 eV (75% of those barriers' mean). Of 11 with no barrier, it gave a saddle in one. ", "Energies are electronic ones, extrapolated to no smearing, with no zero-point, thermal or entropy terms and no spin–orbit coupling. They hold for this slab and coverage, and the slab's size wasn't varied for this case."], "doubts": ["Semilocal DFT spreads an unpaired electron too widely, which usually lowers a radical's barriers, and can remove them.", "The full, ordered layer is an idealised ending."], "reacting_bonds": {"mechanism_searched": "The reacting Si atom takes F from the molecule, whose rest leaves as a radical. Its taking H instead wasn't searched, and may be easier.", "where_the_product's_search_began": "directly", "bonds_to_form": ["Si46–F72"], "bonds_to_break": ["F72–H73"]}, "outcome": "No path for this step was found, so the barrier is unknown. The search ended thus: “The search with the potential found no path.” The product is the lowest that a separate search with the potential found, relaxed by DFT.", "values": [{"quantity": "barrier", "definition": "No path was found.", "eV": null}, {"quantity": "reaction energy", "definition": "The energy of the products apart less that of the reactants apart. It's negative where the step releases energy.", "eV": {"r²SCAN+rVV10": 0.23, "HSE06-D3(BJ)": 0.35, "rev-vdW-DF2": 0.38, "RPBE": 0.48}, "agreement": "The slab's 3 methods with dispersion agree on the sign, and span 0.15 eV, or 65% of r²SCAN+rVV10's value. RPBE, without dispersion, has the same sign as r²SCAN+rVV10.", "zero_point_term_to_add_eV": {"r²SCAN+rVV10": -0.18}}], "states": {"about": "All of these are r²SCAN+rVV10's, unless a key names another method. An atom's number is its place in the cell, and a bonded neighbour is any atom within about 1.3 times the sum of the covalent radii, which at a saddle can be a mere contact. Stiff vibrations are the harmonic ones above 1300 cm⁻¹, of the atoms around the reacting bonds alone. Bader's charges are left out where their basins were doubtful, and on a slab with covalent bonds between like atoms, where their signs can mislead. Löwdin's are on another scale, and are too positive by the electrons that their orbitals miss, as their mean shows. Atoms' moments are Hirshfeld's. A slab's gap and edges are those of the whole thin slab at its k-points, surface states and underside included, so they aren't the material's own. Those points omit Γ, so they can overstate even the slab's gap, and serve only to compare states. Where a molecule has no bound empty level, its LUMO is a state of its box. The dipole is the whole cell's, and is positive where its positive end is on top.", "in_order": [{"state": "the surface before the step", "is": "a minimum", "bonded_neighbours_Å": {"Si46": "Si37 2.33, Si45 2.33, Si43 2.33"}, "loewdin_charges_e": {"Si46": 0.08, "mean of all atoms": 0.05}, "moments_muB": {"cell": 1.0, "Si46": 0.61}, "gap_eV": {"r²SCAN+rVV10": 1.17, "HSE06-D3(BJ)": 1.58}, "band_edges_from_the_vacuum_eV": {"r²SCAN+rVV10": {"highest_filled": -6.63, "lowest_empty": -5.46}, "HSE06-D3(BJ)": {"highest_filled": -6.99, "lowest_empty": -5.41}}, "dipole_e_Å": -1.08}, {"state": "the arriving gas", "is": "a molecule of HF", "lengths_Å": {"F72–H73": 0.92}, "stiff_vibrations_per_cm": [4095], "bonded_neighbours_Å": {"F72": "H73 0.92", "H73": "F72 0.92"}, "loewdin_charges_e": {"F72": -0.46, "H73": 0.53, "mean of all atoms": 0.04}, "homo_lumo_gap_eV": {"r²SCAN+rVV10": 9.73, "HSE06-D3(BJ)": 10.74}}, {"state": "the surface after the step", "is": "a minimum", "lengths_Å": {"Si46–F72": 1.6}, "bonded_neighbours_Å": {"Si46": "F72 1.60, Si37 2.34, Si45 2.34, Si43 2.35", "F72": "Si46 1.60"}, "loewdin_charges_e": {"Si46": 0.73, "F72": -0.46, "mean of all atoms": 0.05}, "gap_eV": {"r²SCAN+rVV10": 1.29, "HSE06-D3(BJ)": 1.73}, "band_edges_from_the_vacuum_eV": {"r²SCAN+rVV10": {"highest_filled": -6.8, "lowest_empty": -5.51}, "HSE06-D3(BJ)": {"highest_filled": -7.18, "lowest_empty": -5.45}}, "dipole_e_Å": -1.21}, {"state": "the leaving gas", "is": "an atom of H", "bonded_neighbours_Å": {"H73": "none"}, "loewdin_charges_e": {"H73": 0.0, "mean of all atoms": 0.0}, "moments_muB": {"molecule": 1.0, "H73": 1.0}}]}, "structures": {"about": "Positions in Å of the reacting groups and the atoms that hold them, with the vacuum along +z. The minima and saddles are r²SCAN+rVV10's. The slab is periodic in its plane, so two bonded atoms may be printed a cell apart.", "the surface before the step": "Si37 5.76 5.55 13.78; Si43 1.92 5.55 13.78; Si45 3.84 2.22 13.78; Si46 3.84 4.44 14.48", "the surface after the step": "Si37 5.77 5.55 13.77; Si43 1.92 5.55 13.77; Si45 3.84 2.22 13.77; Si46 3.84 4.44 14.53; F72 3.85 4.44 16.13"}, "run_times": ["r²SCAN+rVV10 relaxation, with the learned potential PET-MAD choosing the steps, 4 runs (71 to 72 atoms): 62 to 272 s each on 16 vCPUs (AMD EPYC, Intel Xeon).", "r²SCAN+rVV10 single point, with a search for lower electronic states, 4 runs (71 to 72 atoms): 81 to 277 s each on 16 vCPUs (AMD EPYC, Intel Xeon).", "search for the step's paths with the learned potential PET-MAD and D3(BJ), 2 runs (73 atoms): 703 to 1,965 s each on 16 vCPUs (Intel Xeon).", "starts for a second search with the learned potential PET-MAD and D3(BJ), 2 runs (73 atoms): 157 to 223 s each on 8 vCPUs (AMD EPYC).", "searches for saddles and their ends with a learned potential, and not DFT, 2 runs (73 atoms): 32 to 38 s each on one shared H100.", "search for the lowest product with the learned potential PET-MAD and D3(BJ) (73 atoms): 73 s on 16 vCPUs (AMD EPYC).", "r²SCAN+rVV10 relaxation of a molecule in the DFT code, with the learned potential PET-MAD choosing the steps, 2 runs (1 to 2 atoms): 11 to 28 s each on 8 vCPUs (AMD EPYC).", "r²SCAN+rVV10 single point of a molecule in the DFT code, with a search for lower electronic states, 2 runs (1 to 2 atoms): 17 to 33 s each on 8 vCPUs (AMD EPYC).", "first guesses at the step's saddles with the learned potential PET-MAD and D3(BJ) (73 atoms): 196 s on 16 vCPUs (AMD EPYC).", "relaxations with a learned potential, and not DFT (72 atoms): 17 s on one shared H100.", "checks of the proposed structures with the learned potential PET-MAD and D3(BJ) (73 atoms): 19 s on 8 vCPUs (AMD EPYC).", "rev-vdW-DF2 single point of a molecule in the DFT code, with a search for lower electronic states, 2 runs (1 to 2 atoms): 9 to 14 s each on 8 vCPUs (AMD EPYC).", "RPBE single point of a molecule in the DFT code, with a search for lower electronic states, 2 runs (1 to 2 atoms): 6 to 9 s each on 8 vCPUs (AMD EPYC).", "HSE06-D3(BJ) single point of a molecule in the DFT code, with a search for lower electronic states, 2 runs (1 to 2 atoms): 10 to 12 s each on 8 vCPUs (AMD EPYC).", "rev-vdW-DF2 single point, with a search for lower electronic states, 2 runs (71 to 72 atoms): 31 to 69 s each on 16 vCPUs (AMD EPYC).", "RPBE single point, with a search for lower electronic states, 2 runs (71 to 72 atoms): 23 to 46 s each on 16 vCPUs (AMD EPYC).", "HSE06-D3(BJ) single point, with a search for lower electronic states (71 atoms): 21 s on one H200.", "HSE06-D3(BJ) single point, with a search for lower electronic states (72 atoms): 17 s on one H100.", "r²SCAN+rVV10 force constants by finite differences in the DFT code, 2 runs (71 to 72 atoms): 236 to 343 s each on 16 vCPUs (AMD EPYC).", "r²SCAN+rVV10 force constants by finite differences in the DFT code, 2 runs (1 to 2 atoms): 25 to 32 s each on 8 vCPUs (AMD EPYC)."]}